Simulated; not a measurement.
{"formula": "Tl3La2CeSe6", "space_group": "C2/m", "property": "refractive index and optical absorption", "method": {"name": "r²SCAN+rVV10 by independent particles, moved to HSE06's gap, without excitons, local fields, phonons or spin–orbit coupling", "program": "dft", "known_error": "We have no test on magnets, and in our tests on 54 other crystals with direct gaps over 1.2 eV, it missed the refractive index measured below the gap by 3% on average."}, "notes": ["Spin–orbit coupling, which is left out, splits a partly filled f shell, and may change the gap and this spectrum markedly.", "The onsets share the error of HSE06's gap. We have no test on such magnets, and in our tests on 44 magnetic insulators of 3d metals HSE06 missed the measured gap by 0.7 eV on average.", "Coordinates of k are in the reciprocal axes of the conventional cell.", "The remaining notes are on the crystal's structure and ground state.", "r²SCAN leaves the 4f electron of trivalent Ce at the Fermi level, which can make an insulator a metal. A partly filled 4f shell has several states in r²SCAN, and a calculation can end in one that is up to 0.1 eV per atom above the lowest.", "r²SCAN+rVV10 can choose the wrong magnetic order, or give one to a crystal that really has none."], "caution": "Some of these results are doubtful; see the notes after them.", "values": {"refractive_index_at_long_wavelengths": 2.45, "electronic_permittivity": 5.99, "refractive_index_at_589_nm": 2.57, "birefringence_at_long_wavelengths": 0.005, "birefringence_at_589_nm": 0.002, "abbe_number": null, "onset_of_direct_absorption_at_1_per_μm_eV": 3.99, "onset_above_band_gap_eV": 1.93, "onset_of_direct_absorption_at_10_per_μm_eV": 4.55, "direct_absorption_at_589_nm_per_μm": 0, "efficiency_of_an_ideal_solar_cell_0.5_μm_thick_by_direct_absorption_percent": 2.8}, "structure": {"cell": {"a": 7.57, "b": 13.11, "c": 8.016, "beta": 108.35}, "sites": [["Tl", "2a", 0, 0, 0], ["Tl", "4g", 0, 0.333, 0], ["La", "4h", 0, 0.1667, 0.5], ["Ce", "2d", 0, 0.5, 0.5], ["Se", "4i", 0.241, 0, 0.7147], ["Se", "8j", 0.2366, 0.3348, 0.714]], "relaxed_in": "r²SCAN+rVV10", "starting_structure": "a calculated one from the Alexandria database"}, "ground_state": {"method": "r²SCAN+rVV10", "program": "dft", "energy_above_hull_meV_per_atom": 0, "magnetic_order": "ferromagnetic", "kind_of_order_is_decided_in_this_method": false}, "notes_on_the_results": {"notes": ["Every transition is moved up by 1.57 eV, which makes the least direct gap 2.58 eV, as in HSE06. The band gap in HSE06 is 2.06 eV, and without a phonon or the flip of a spin nothing is absorbed between the two.", "The transition across r²SCAN+rVV10's least direct gap, at the zone-boundary point k = (0.5, 0.5, −0.5), is forbidden or nearly so: its Kane energy 2|p|²/m is under 0.01 eV. The first transition at that point whose mean Kane energy is 1 eV or more lies 2.39 eV higher.", "Direct absorption that is under 1 per μm, but can still matter in a thick piece, begins at the least direct gap of 2.58 eV.", "Some polarisation reaches 1 per μm at 2.62 eV, but from 2.68 to 3.95 eV none does, and only at 4.10 eV do they all. The first polarisation lies along b and the last nearly perpendicular to the ab plane, 90° apart. In between, the strongest absorption falls back to 0.02 per μm, at 2.80 eV.", "Up to 10 eV, the mean ε₂, smoothed by 0.1 eV, has a peak of 14 at 6.3 eV.", "The mean index rises by 0.1053 from 656 to 486 nm, for an Abbe number of 14.9, which doesn't count, since the crystal absorbs at or near those wavelengths.", "Sunlight (AM1.5G) offers 13.3 mA/cm² above the band gap of 2.06 eV, of which a film 500 nm thick on a mirror, with no reflection at its front, absorbs 1.8 by direct transitions. With only the radiative loss of a perfect absorber with that gap, a film's efficiency would be 2.8%. That is as uncertain as the absorption near the edge.", "The shift exceeds the gap that it corrects, so the strength of the absorption near the edge is uncertain. Where that absorption is strong, the index is uncertain too, even at long wavelengths. In a magnet one shift for all transitions is crude, and those within an ion's own shell, which colour many such crystals, are missing. With Tl, spin–orbit coupling could lower the edge by anything from almost nothing to about 1.2 eV, and no value from this spectrum is corrected for that. If p, d or f levels of Tl form a band edge, spin–orbit coupling mixes them, which can brighten a weak or forbidden transition, though not one that parity forbids, and can shrink the spread between polarisations. r²SCAN+rVV10 misplaces the f levels of La and Ce, so the transitions from or to them are unreliable.", "A weaker band lies below the main absorption, and the onset at 1 per μm may be either's.", "The remaining notes are on the crystal's structure and ground state.", "The magnetic order is undecided, since the lowest states are too close to rank with confidence. The spins lie 7.6 Å or more apart and hardly couple, so they would be paramagnetic at all but the lowest temperatures.", "Beside the open 4f shell of trivalent Ce, the gap in r²SCAN+rVV10 usually opens at the 4f levels, and one of this size was typically a third of HSE06's in our tests."]}, "run_times": {"this_property": ["HSE06 single point with band energies (12 atoms, 3×3×3 k-mesh, bands at 6 k-points, spin-polarised): 9.6 min on 16 vCPUs (Intel Xeon).", "r²SCAN+rVV10 single point with independent-particle optics, 2 runs (12 atoms, 108 k-points, spin-polarised): 2.1 min (1 k-point for the optics, 56 empty bands) and 26 min (102 empty bands, k·p interpolation between the k-points) on 16 vCPUs (Intel Xeon).", "Together these used 10 vCPU-hours."]}}